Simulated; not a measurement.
{"formula": "VPt6Al", "space_group": "P4/mmm", "property": "orbital make-up of the electronic states", "method": {"name": "r²SCAN, with Löwdin's projections of the states", "program": "our DFT code", "known_error": "In our tests on 61 crystals, our DFT code and VASP agreed within 0.05 eV on a centre and 1 point on a share nine times in ten, but another choice of orbitals often changes a share by 10 to 60% of itself, and typically moves a centre by 0.1 eV, or by 0.3 for an early metal's d and 0.7 for a metal's p."}, "notes": ["Our DFT code projects the states on free atoms' orbitals, made orthogonal by Löwdin's method, and our own script averages over energy, so counts and shares are approximate.", "A shell's centre is the mean energy of the middle 80% of its filled states, over all its element's atoms, and its marks are the means around their 10% and 90% points. Its count includes its share of the bonds, so a formally empty shell has one too.", "Energies are from the Fermi level, and states are counted down to −12 eV, or −17 for V 3d and Al 3p. A shell may have gaps between its marks, so its centre is a mean and needn't be a level. Weight in a distant band can pull a mark far out, and the centre too.", "Densities of states are of both spins, and are converged to about 5%, except beside narrow peaks and in dips. Those at the Fermi level are averaged over about 0.1 eV, so beside a steep edge they take in its tail.", "The rest of the states lies in shells that aren't named, such as most elements' outer s, or in no orbital, as between the atoms. Most metals' empty p shells aren't projected on, so their neighbours' counts and shares take in part of that weight.", "These states are calculated without spin–orbit coupling, which would split Pt 5d.", "The remaining notes are on the crystal's structure and ground state.", "r²SCAN can give a metal moments that are too large, or that the real one lacks, and can choose the wrong order."], "values": {"filled_shells": {"V 3d": {"electrons_per_atom": 3.7, "centre_eV": -2.4, "lower_mark_eV": -5.8, "upper_mark_eV": -0.4}, "Pt 5d": {"electrons_per_atom": 8.9, "centre_eV": -3.82, "lower_mark_eV": -6.3, "upper_mark_eV": -1.3}, "Al 3p": {"electrons_per_atom": 2.1, "centre_eV": -5.11, "lower_mark_eV": -8.1, "upper_mark_eV": -1.5}}, "states_at_the_fermi_level_per_eV_per_atom": 0.61, "mean_states_per_eV_per_atom_in_ranges_from_the_fermi_level": {"−1.5 to 0 eV": 0.76, "−0.3 to 0 eV": 0.77, "0 to 0.3 eV": 0.52, "0 to 1.5 eV": 0.64}, "shares_at_the_fermi_level_percent": {"Pt 5d": 78, "V 3d": 14, "Al 3p": 2, "the rest": 5}, "states_at_the_fermi_level_per_eV_per_atom_of_its_element": {"V 3d": 0.7, "Pt 5d": 0.64, "Al 3p": 0.094}}, "structure": {"cell": {"a": 3.891, "c": 7.789}, "sites": [["V", "1a", 0, 0, 0], ["Pt", "1c", 0.5, 0.5, 0], ["Pt", "1d", 0.5, 0.5, 0.5], ["Pt", "4i", 0, 0.5, 0.2476], ["Al", "1b", 0, 0, 0.5]], "relaxed_in": "r²SCAN", "starting_structure": "a calculated one from the Alexandria database"}, "ground_state": {"method": "r²SCAN", "program": "our DFT code", "energy_above_hull_meV_per_atom": 0, "magnetic_order": "antiferromagnetic"}, "notes_on_the_results": {"notes": ["Within 1.5 eV of the Fermi level the density of states, per eV and atom and averaged over about 0.1 eV, is highest (1.11) at −1.25 eV. Within 1.5 eV of the Fermi level it is lowest (0.39) at +1.00 eV."]}, "run_times": {"this_property": ["Our DFT code, r²SCAN single point with density of states (16 atoms, 243 k-points, 1,445-point k-mesh for the density of states, spin-polarised): 39 s on 16 vCPUs (AMD EPYC)."]}}